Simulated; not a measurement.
{"formula": "Be2Sn2As3P", "space_group": "C2", "property": "point defect", "of": {"defect": "Cr on Sn's site"}, "method": {"name": "HSE06 supercell at one k-point, with the atoms held where r²SCAN left them after a search in PBEsol, and corrected for its size", "program": "VASP 6.6.1, with our DFT code for the band gap and the permittivities, and pydefect 0.10.1 for the correction", "known_error": "Twelve levels of V to Ni in five semiconductors, none an oxide or halide, lay 0.2 eV too near the valence band on average and up to 0.75."}, "notes": ["Charges from +2 to −4 were calculated, in a supercell of 48 atoms whose images lie 10.4 Å apart. There, at one mean-value k-point, away from Γ, VASP relaxed 39 defect structures with PBEsol, and then, with r²SCAN, the best at each charge that the defect held. A relaxation stops, often at its first step in the second functional, once it is predicted to gain under 4 meV more in the first or 8 meV in the second, and that gain is counted. One that runs out of steps may have up to 50 meV left. The size correction (after Kumagai and Oba) uses a static permittivity of 12.8 to 13.1 by axis.", "Only the nearest neighbours are listed, so longer bonds may be left out."], "caution": "Some of these results are doubtful; see the notes after them.", "structure": {"cell": {"a": 12.473, "b": 5.562, "c": 5.561, "beta": 116.28}, "sites": [["Be", "4c", 0.1214, 0, 0.3804], ["Sn", "4c", 0.1241, 0.4876, 0.87], ["As", "2a", 0, 0.7955, 0], ["As", "4c", 0.2499, 0.7439, 0.6952], ["P", "2b", 0, 0.1954, 0.5]], "relaxed_in": "r²SCAN", "starting_structure": "a calculated one from the Open Quantum Materials Database"}, "values": {"host_band_gap_eV": 1.36, "stable_charges": [0, -1, -2], "transition_levels": [{"charges": "0/-1", "above_valence_band_eV": 0.43, "below_conduction_band_eV": 0.93}, {"charges": "-1/-2", "above_valence_band_eV": 1.09, "below_conduction_band_eV": 0.27}]}, "ground_state": {"method": "r²SCAN", "program": "our DFT code", "energy_above_hull_meV_per_atom": 3, "magnetic_order": "none"}, "notes_on_the_results": {"notes": ["VASP then ran HSE06 on four of the defect's structures and on the perfect cell, with the atoms held. Those are the states that were stable in r²SCAN or might become so, with any other spin that lay lowest in PBEsol but that neither of the two could hold, and the hybrid hasn't tested any other charge. The valence-band top is the perfect cell's highest level, moved by r²SCAN's step from its k-point to the true top, and the gap of 1.4 eV is HSE06's by our DFT code. These values leave out spin–orbit coupling, which narrows the ground state's gap by 0.09 eV.", "As the Fermi level rises through the gap, the defect's charge goes from 0 to −1, then −2. (0/−1) lies 0.43 eV above the valence-band top and 0.93 eV below the conduction-band bottom. (−1/−2) lies 1.09 eV above the valence-band top and 0.27 eV below the conduction-band bottom. No positive state was found to be stable in the gap.", "Counting from the valence-band top, the study from r²SCAN's energies, in the same gap, has (0/−1) at 0.65 eV; (−1/−2) at 1.29 eV.", "At a charge of 0, with two unpaired electrons and 77% of the atoms' spin on one Cr, it has 1 P at 2.36 Å and 3 As at 2.44 Å, where Sn had 1 P at 2.54 Å and 3 As at 2.61 Å. At a charge of −1, with three unpaired electrons and 86% of the atoms' spin on one Cr, it has 1 P at 2.39 Å and 3 As at 2.48 Å, where Sn had 1 P at 2.54 Å and 3 As at 2.61 Å. At a charge of −2, with four unpaired electrons and 92% of the atoms' spin on one Cr, it has 1 P at 2.42 Å and 3 As at 2.53 Å, where Sn had 1 P at 2.54 Å and 3 As at 2.61 Å.", "In HSE06 some of the charge is in a band at a charge of +2, so that state is left out.", "Where Cr has a partly filled d or f shell, its levels are less sure, since its structures and spins come from semilocal functionals, and a hybrid too can misplace such a shell. That near the conduction-band bottom, and at so high a charge, (−1/−2) may not lie in the gap at all, given the error of the correction for the cell's size.", "The remaining notes are on the crystal's structure and ground state.", "At its size, the gap in r²SCAN is typically 20 to 40% too narrow, by our tests, and can be under half the real one."]}, "run_times": {"this_property": ["Our DFT code, r²SCAN single point (8 atoms, 48 k-points): 5 s on 4 vCPUs (AMD EPYC 9R45).", "Our DFT code, HSE06 single point with band energies (8 atoms, 5×5×5 k-mesh, bands at 3 k-points): 2.9 min on 16 vCPUs (AMD EPYC).", "Our DFT code, r²SCAN single point with band energies (8 atoms, 135 k-points, bands at 4 k-points): 10 s on 4 vCPUs (Intel Xeon 6975P-C).", "Our DFT code, r²SCAN DFPT Γ-point phonons, permittivity and Born charges with their ground state (8 atoms, 128 k-points, 432-point k-mesh for the density and further k-points of its own for the field's response): 55 s on 16 vCPUs (AMD EPYC).", "pydefect, finite-size charge corrections, 43 runs: 2 to 4 s each on 4 vCPUs, summing to 1.7 min.", "Its runs, timed or not, include those on the perfect crystal, and the semilocal search for the defect's structures."]}}